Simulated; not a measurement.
{"formula": "HfS3", "space_group": "Cmcm", "property": "point defect", "of": {"defect": "N on S's site", "site": ["S", "8g", 0.2042, 0.9111, 0.25]}, "method": {"name": "r²SCAN+rVV10 supercell at one k-point, searched from several starting structures in PBEsol, corrected for its size, and set against HSE06's band edges", "program": "VASP 6.6.1, with our DFT code for the band edges and the permittivity, and pydefect 0.10.1 for the correction", "known_error": "Twenty-four acceptors' levels were 0.26 eV from measured ones on average, and mostly too deep; formation energies were 0.5 eV off for Schottky and Frenkel pairs, nearly all in halides, and a like calculation of neutral oxygen vacancies was 0.8 eV off."}, "notes": ["Charges from +1 to −1 were calculated, in a supercell of 48 atoms whose images lie 10.1 Å apart. There, at one mean-value k-point, away from Γ, VASP relaxed eleven defect structures with PBEsol, and then, with r²SCAN+rVV10, the best at each charge that the defect held. A relaxation stops, often at its first step in the second functional, once it is predicted to gain under 4 meV more in the first or 8 meV in the second, and that gain is counted. One that runs out of steps may have up to 50 meV left. The size correction (after Kumagai and Oba) uses a static permittivity of 5.5 to 14.3 by axis. Of two sites it is on the one that is lowest at a charge of −1, by 0.54 eV in PBEsol. Its other charges were started only there, and on another site its levels may differ.", "N₂ is taken as no richer than at 1000 K and 1 bar, and all else is at 0 K.", "The remaining notes are on the crystal's structure and ground state.", "The gap in r²SCAN+rVV10 is typically 20 to 30% too narrow, by our tests."], "caution": "Some of these results are doubtful; see the notes after them.", "structure": {"cell": {"a": 5.1, "b": 18.193, "c": 3.596}, "sites": [["Hf", "4c", 0, 0.1742, 0.25], ["S", "4c", 0, 0.7239, 0.25], ["S", "8g", 0.2042, 0.9111, 0.25]], "relaxed_in": "r²SCAN+rVV10", "starting_structure": "a calculated one from the Alexandria database"}, "values": {"host_band_gap_eV": 1.79, "stable_charges": [1, 0, -1], "transition_levels": [{"charges": "+1/0", "above_valence_band_eV": 0.03, "below_conduction_band_eV": 1.76}, {"charges": "0/-1", "above_valence_band_eV": 1.02, "below_conduction_band_eV": 0.77}], "formation_energy_with_fermi_level_at_valence_band_top_eV": {"+1": 2.61, "0": 2.64, "-1": 3.66}, "formation_energy_with_fermi_level_in_mid_gap_eV": 2.64, "growth_for_these_energies": {"favours_the_defect": "most", "chemical_potentials_from_elements_at_0_K_eV": {"N": -1.03, "S": -0.12}, "in_equilibrium_with": ["N₂ gas at 1000 K and 1 bar", "solid HfS₂ from the Materials Project"]}, "unpaired_electrons": {"+1": 0, "0": 1, "-1": 0}, "capture_of_a_carrier": {"charge_before": -1, "captures": "hole", "zero_phonon_line_eV": 1.02, "relaxation_energy_eV": 0.5, "mean_phonon_energy_meV": 34, "huang_rhys_factor": 14.6, "classical_barrier_to_nonradiative_capture_eV": 0.14, "emission_peak_if_radiative_eV": 0.52, "emission_width_at_300_K_eV": 0.4}}, "ground_state": {"method": "r²SCAN+rVV10", "program": "our DFT code", "energy_above_hull_meV_per_atom": 8, "magnetic_order": "none"}, "notes_on_the_results": {"notes": ["Aligned by the mean electrostatic potential, HSE06's valence-band top lies 0.35 eV below r²SCAN+rVV10's, and its conduction-band bottom 0.20 eV above r²SCAN+rVV10's, whose gap is 1.25 eV with the supercell's settings. These values leave out spin–orbit coupling, which hardly changes the ground state's gap. Unless it is said below, a deep level stays put while those edges move, so its depth changes by that edge's shift.", "At a charge of −1, it has 1 S at 1.78 Å and 2 Hf at 2.07 Å, where S had 1 S at 2.08 Å, and lies 0.6 Å off the site. At a charge of 0, with one unpaired electron and 82% of the atoms' spin on one N and one S, it has 1 S at 1.67 Å, where S had 1 S at 2.08 Å, and lies 0.7 Å off the site. At a charge of +1, it has 1 S at 1.64 Å, where S had 1 S at 2.08 Å, and lies 1.1 Å off the site.", "At a charge of −1 the defect can capture a hole from the valence-band top, which frees 1.02 eV. The atoms then move, by 2.9 amu^½ Å in mass-weighted distance, and give 0.50 eV to phonons, so the emission peaks at 0.52 eV. Of that relaxation, 0.08 eV is the correction for the cell's size, mostly for the ions' polarisation beyond it. The motion and its forces are only those within the cell. By the forces that set off that motion, the phonons' mean energy is 34 meV, and so the Huang–Rhys factor is 15. That makes the band 0.31 eV wide at half its height in the cold, and 0.40 eV at 300 K. The two states' parabolas cross 0.14 eV up, which is the classical barrier to capture without light. Any error in HSE06's gap passes into these energies. Stiff modes rule the phonons' mean energy, so the Huang–Rhys factor is a lower bound. In our tests in GaN, this method's emission peaks were 0.15 to 0.9 eV too low.", "The level (+1/0) lies inside r²SCAN's own valence band, and would leave the gap if it moved with that edge to HSE06's. The level (+1/0) lies so near the valence-band top that the charge +1 may not be stable. Only the nearest neighbours are listed, so longer bonds may be left out.", "The remaining notes are on the crystal's structure and ground state.", "The crystal lies 8 meV per atom above another structure of this formula, one from the Materials Project in space group P2_1/m."]}, "run_times": {"this_property": ["Our DFT code, r²SCAN single point, 2 runs (8 atoms): 8 s (60 k-points) and 10 s (224 k-points) on 4 vCPUs (AMD EPYC).", "Our DFT code, r²SCAN single point with band energies, 2 runs (8 atoms, 60 k-points): 6 s (bands at 4 k-points) and 10 s (bands at 68 k-points) on 4 vCPUs (AMD EPYC).", "Our DFT code, HSE06 single point with band energies (8 atoms, 96 k-points, bands at 1 k-point): 47 s on 16 vCPUs (AMD EPYC).", "Our DFT code, r²SCAN single point with band energies (8 atoms, 140 k-points, bands at 4 k-points): 5 s on 4 vCPUs (AMD EPYC).", "Our DFT code, r²SCAN DFPT Γ-point phonons, permittivity and Born charges with their ground state (8 atoms, 140 k-points, 480-point k-mesh for the density and further k-points of its own for the field's response): 55 s on 16 vCPUs (AMD EPYC).", "pydefect, finite-size charge corrections, 11 runs: 3 s each on 4 vCPUs (AMD EPYC), summing to 33 s.", "Its runs, timed or not, include those on the perfect crystal, and any on an element, but not those behind its hull of competing phases."]}}